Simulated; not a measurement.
{"title": "On HfF₄(100) with one added HfF₄ unit, one Hf atom takes 2 py", "sort": "ligand addition", "process": "A model of a step in thermal atomic layer etching. Materials and reagents are varied systematically, so this pair needn't be a known or workable etch.", "surface": "HfF₄(100) with one added HfF₄ unit. The reacting atom is the added Hf. As prepared it has 6 F as neighbours, of which 2 F are terminal. But the starting surface here is a rebuilt form that a search found, 0.09 eV below the prepared one in r²SCAN+rVV10, in which the Hf atom has 6 F as neighbours.", "notation": "Each energy is that of its equation's right side less the left, so it's negative where energy is released. What isn't in square brackets is a gas. py is pyridine.", "series": [{"series": "On fluorides and fluorinated surfaces, a metal atom takes 2 py", "what_changes": "the surface", "here": "HfF₄(100) with one added HfF₄ unit"}, {"series": "On surfaces of HfF₄, a metal atom takes 2 py", "what_changes": "the face or the site", "here": "HfF₄(100) with one added HfF₄ unit"}, {"series": "On HfF₄(100) with one added HfF₄ unit, one Hf atom takes 2 of a neutral base", "what_changes": "the ligand", "here": "py"}, {"series": "On HfF₄(100) with one added HfF₄ unit, one Hf atom takes one py after another", "what_changes": "their number", "here": 2}], "method": {"slab": "The slab was cut from the crystal, at r²SCAN+rVV10's lattice, as a stoichiometric and nonpolar one whose ending the learned potential PET-MAD chose. Both its sides were relaxed in r²SCAN+rVV10 before its lowest atoms were held. One formula unit was then put on top, in the lowest place that the potential found, as a model of a rough surface. A search with that potential then led to a lower form of its top, which DFT confirmed and relaxed. For this record DFT relaxed all but the 54 held atoms of the slab's 165 (Hf₃₃F₁₃₂), in a periodic cell of 12.51 by 12.51 Å at 104° (1.52 nm²) that is 35 Å high.", "dft": "Plane-wave PAW DFT in our DFT code, with a cutoff of 570 eV (around which the plane waves fade out), the Γ point alone, Gaussian smearing of 0.02 eV and a dipole correction. Each gas is one molecule in a box, at the same cutoff. Structures were converged on r²SCAN+rVV10's own forces, to 0.03 eV/Å unless a doubt says otherwise, by our optimiser, in which a learned potential only chooses the next point. Each energy is then a single point with a search for lower electronic states, magnetic ones included. The values in HSE06-D3(BJ), rev-vdW-DF2, RPBE and ωB97M-V are such single points on r²SCAN+rVV10's structures, and not those methods' own minima or saddles. RPBE has no dispersion term, so can put a state that dispersion binds, as it does a large adsorbed molecule, far too high.", "search": "Each changed surface was searched with the potential PET-MAD-S 1.6, learned from r²SCAN without spin, with D3(BJ) added, in 144 to 480 relaxations from random starts, short hot dynamics, ligands placed anew and hops of anions. Only forms in which every ligand is whole and bonded to the reacting atom, and no other metal atom has moved by over 1.6 Å, were counted. Those counts include a deeper search, from new starts and with more moves of anions, for the surface with 2 py on its Hf atom and the surface without its Hf atom and 4 F. The vacancy was also searched without the limit on moves, which gained 0.1 eV at most. More starts were then made from these states' forms and their relatives' (with other ligands, or more or fewer, on this slab or a like one), and most were first relaxed and ranked with a second learned potential. Such a start led DFT to the given form of [the starting surface]. This record's counts and times leave out that ranking, and the starts that weren't kept. Molecules' shapes and spins were searched with the learned potential OrbMol-v2. DFT relaxed the lowest one or few of each, and its own lowest is given. A lower form may exist.", "crystal": "The bulk crystal is HfF₄ in the space group C2/c, relaxed in r²SCAN+rVV10, with a 3×3×4 mesh of k-points."}, "known_errors": ["This sort of step hasn't been checked against measurements on surfaces.", "A search with twice the effort and another seed led DFT to a form of one of the changed surfaces over 0.1 eV lower in 11 of 46 repeated cases (by up to 1.33 eV). Those repeats were made without any deeper search. On halides, slabs with 1.5 to 2.1 times the atoms changed 12 cases' energies by 0.076 eV on average (2.1% of their mean size), and by at most 0.22. VASP, on the same structures and where it found the same total moments, changed 26 cases' energies by 0.035 eV on average (1.3% of their mean size), and by at most 0.18. A finer k-mesh changed 24 cases' energies by 0.007 eV on average (0.2% of their mean size), and by at most 0.08.", "With two or more ligands on the atom, one search alone can miss a far lower form. ", "Molecules and crystals passed our check of the changes between like cases, against measured or tabulated enthalpies, which include the vibrations that these energies lack. r²SCAN+rVV10's mean errors, with their shares of the enthalpies' mean size, were 0.17 eV (5%) for 19 sublimations of halides, 0.10 eV (9%) for 13 gaseous dimers and adducts, 0.31 eV (33%) for 9 gas reactions that each exchange two to four F for Cl (half of it from InF₃ alone) and 0.33 eV (35%) for 4 reactions that form gaseous acetylacetonates. In the first two groups its values mostly lie above the enthalpies. On r²SCAN+rVV10's structures the four shares were 4, 8, 50 and 52% in HSE06-D3(BJ); 11, 10, 39 and 46% in rev-vdW-DF2; 43, 42, 41 and 53% in RPBE; 4, 5, 35 and 24% in ωB97M-V.", "Energies are electronic ones, extrapolated to no smearing, with no zero-point, thermal or entropy terms and no spin–orbit coupling. They hold for this slab and coverage, and the slab's size wasn't varied for this case.", "These are differences between minima. No barrier was calculated, nor any decomposition of the ligands, and each gas is the one written molecule, though some would condense or form larger ones."], "values": [{"quantity": "energy to take up the last ligand", "definition": "[the surface with 1 py on its Hf atom] + pyridine → [the surface with 2 py on its Hf atom]", "eV": {"r²SCAN+rVV10": -1.62, "HSE06-D3(BJ)": -1.58, "rev-vdW-DF2": -1.45, "RPBE": -0.59, "ωB97M-V": -1.69}, "agreement": "The 4 methods with dispersion agree on the sign, and span 0.24 eV, or 15% of r²SCAN+rVV10's value. RPBE, without dispersion, has the same sign as r²SCAN+rVV10."}, {"quantity": "energy for the atom to leave with its ligands", "definition": "[the surface with 2 py on its Hf atom] → [the surface without its Hf atom and 4 F] + HfF₄(py)₂", "eV": {"r²SCAN+rVV10": 3.3, "HSE06-D3(BJ)": 2.84, "rev-vdW-DF2": 2.35, "RPBE": -0.28, "ωB97M-V": 3.33}, "agreement": "The 4 methods with dispersion agree on the sign, and span 0.98 eV, or 30% of r²SCAN+rVV10's value. RPBE, without dispersion, has the opposite sign to r²SCAN+rVV10."}, {"quantity": "energy for the atom to leave as its plain halide", "definition": "[the starting surface] → [the surface without its Hf atom and 4 F] + HfF₄", "eV": {"r²SCAN+rVV10": 2.21, "HSE06-D3(BJ)": 1.61, "rev-vdW-DF2": 1.27, "RPBE": -0.78, "ωB97M-V": 2.27}, "agreement": "The 4 methods with dispersion agree on the sign, and span 1.00 eV, or 45% of r²SCAN+rVV10's value. RPBE, without dispersion, has the opposite sign to r²SCAN+rVV10."}, {"quantity": "energy of the whole removal from this site", "definition": "[the starting surface] + 2 pyridine → [the surface without its Hf atom and 4 F] + HfF₄(py)₂", "eV": {"r²SCAN+rVV10": -0.07, "HSE06-D3(BJ)": -0.51, "rev-vdW-DF2": -0.74, "RPBE": -1.96, "ωB97M-V": -0.02}, "agreement": "The 4 methods with dispersion agree on the sign, and span 0.72 eV. RPBE, without dispersion, has the same sign as r²SCAN+rVV10."}, {"quantity": "energy of the whole removal from the bulk crystal", "definition": "[one Hf atom's share of the bulk crystal] + 2 pyridine → HfF₄(py)₂", "eV": {"r²SCAN+rVV10": 0.45, "HSE06-D3(BJ)": 0.26, "rev-vdW-DF2": -0.03, "RPBE": -0.69, "ωB97M-V": 0.48}, "agreement": "The 4 methods with dispersion lie on both sides of zero, and span 0.51 eV, or 113% of r²SCAN+rVV10's value. RPBE, without dispersion, has the opposite sign to r²SCAN+rVV10."}], "notes": ["HSE06-D3(BJ), rev-vdW-DF2 and above all RPBE put the prepared surface below the rebuilt one, which shifts their values wherever only one side is rebuilt.", "With 1 py, 1 of the surface's own F has gone to a new site, and that state's energy includes this, on which the methods can differ much.", "With 2 py, 1 of the surface's own F has gone to a new site, and that state's energy includes this, on which the methods can differ much."], "states": {"about": "All of these are r²SCAN+rVV10's, unless a key names another method. An atom's number is its place in the cell, and a bonded neighbour is any atom within about 1.3 times the sum of the covalent radii. A slab's gap and edges are those of the whole thin slab at its k-points, surface states and underside included, so they aren't the material's own. Where a molecule has no bound empty level, its LUMO is a state of its box. The dipole is the whole cell's, and is positive where its positive end is on top. Numbers differ from state to state. Positions are those of the reacting atom, its ligands and their bonded neighbours, or of the atoms around a vacancy, with the vacuum along +z.", "each": [{"state": "the starting surface", "formula": "Hf₃₃F₁₃₂", "other_starts_relaxed_by_dft_lie_higher_by_eV": [0.09], "bonded_neighbours_Å": {"Hf161": "F165 1.88, F150 1.98, F163 2.03, F162 2.05, F144 2.06, F164 2.07"}, "bonds_that_tie_it_to_the_surface_Å": {"Hf161": [1.98, 2.03, 2.05, 2.06, 2.07]}, "bader_charges_e": {"Hf161": 2.91}, "gap_eV": {"r²SCAN+rVV10": 5.83, "HSE06-D3(BJ)": 7.43}, "band_edges_from_the_vacuum_eV": {"r²SCAN+rVV10": {"highest_filled": -10.15, "lowest_empty": -4.32}, "HSE06-D3(BJ)": {"highest_filled": -11.32, "lowest_empty": -3.89}}, "dipole_e_Å": 0.37, "positions_Å": "F144 2.66 -0.51 17.29; F150 2.11 -2.61 18.68; Hf161 2.89 -0.89 19.29; F162 3.44 1.08 19.09; F163 0.98 -0.21 19.30; F164 4.79 -1.47 18.71; F165 3.14 -1.11 21.14"}, {"state": "the surface with 1 py on its Hf atom", "formula": "Hf₃₃C₅H₅NF₁₃₂", "other_starts_relaxed_by_dft_lie_higher_by_eV": [0.07, 0.19, 0.2], "bonded_neighbours_Å": {"Hf161": "F162 1.89, F165 1.97, F150 2.03, F163 2.03, F144 2.07, N166 2.24"}, "bonds_that_tie_it_to_the_surface_Å": {"Hf161": [1.97, 2.03, 2.03, 2.07]}, "ligands'_bonds_to_metal_atoms_Å": ["py: N166–Hf161 2.24"], "rise_from_its_starting_place_Å": 0.33, "bader_charges_e": {"Hf161": 2.86, "N166": -1.39, "sum over the ligands": 0.19}, "gap_eV": {"r²SCAN+rVV10": 4.4, "HSE06-D3(BJ)": 5.25}, "dipole_e_Å": 1.22}, {"state": "the surface with 2 py on its Hf atom", "formula": "Hf₃₃C₁₀H₁₀N₂F₁₃₂", "other_starts_relaxed_by_dft_lie_higher_by_eV": [0.08, 0.18, 0.36, 0.56], "bonded_neighbours_Å": {"Hf161": "F162 1.92, F165 2.03, F150 2.05, F163 2.06, F144 2.14, N166 2.28, N177 2.33"}, "bonds_that_tie_it_to_the_surface_Å": {"Hf161": [2.03, 2.05, 2.06, 2.14]}, "ligands'_bonds_to_metal_atoms_Å": ["py: N166–Hf161 2.28", "py: N177–Hf161 2.33"], "rise_from_its_starting_place_Å": 0.48, "bader_charges_e": {"Hf161": 2.85, "N166": -1.38, "N177": -1.37, "sum over the ligands": 0.31}, "gap_eV": {"r²SCAN+rVV10": 4.37, "HSE06-D3(BJ)": 5.22}, "band_edges_from_the_vacuum_eV": {"r²SCAN+rVV10": {"highest_filled": -6.92, "lowest_empty": -2.54}, "HSE06-D3(BJ)": {"highest_filled": -7.33, "lowest_empty": -2.11}}, "dipole_e_Å": 1.88, "positions_Å": "F144 3.26 1.07 19.15; F150 2.06 -2.36 18.50; Hf161 2.80 -0.93 19.78; F162 1.90 -0.57 21.43; F163 1.02 -0.16 19.07; F165 4.35 -1.14 18.48; N166 3.15 -2.92 20.84; C167 2.02 -3.51 21.26; C168 2.01 -4.79 21.77; C169 3.20 -5.49 21.85; C170 4.37 -4.88 21.41; C171 4.31 -3.60 20.90; H172 1.11 -2.93 21.18; H173 1.07 -5.23 22.07; H174 3.23 -6.51 22.22; H175 5.32 -5.40 21.42; H176 5.19 -3.11 20.50; N177 4.62 -0.41 21.14; C178 5.76 0.07 20.63; C179 6.88 0.32 21.40; C180 6.82 0.07 22.76; C181 5.63 -0.41 23.30; C182 4.56 -0.63 22.47; H183 5.78 0.25 19.57; H184 7.77 0.71 20.93; H185 7.68 0.25 23.40; H186 5.53 -0.61 24.36; H187 3.61 -1.00 22.84"}, {"state": "pyridine", "formula": "C₅H₅N", "bader_charges_e": {"N1": -1.24}}, {"state": "the surface without its Hf atom and 4 F", "formula": "Hf₃₂F₁₂₈", "other_starts_relaxed_by_dft_lie_higher_by_eV": [0.29], "bonded_neighbours_Å": {"F144": "Hf24 1.88", "F149": "Hf32 1.87", "F160": "Hf29 1.87", "Hf24": "F144 1.88, F145 1.91, F123 2.11, F118 2.12, F132 2.16, F117 2.19, F133 2.23", "Hf25": "F143 1.87, F133 2.01, F119 2.02, F110 2.02, F124 2.04, F116 2.11", "Hf32": "F149 1.87, F111 2.06, F138 2.06, F135 2.07, F115 2.09, F140 2.13, F137 2.18", "Hf27": "8 F at 2.06 to 2.13"}, "gap_eV": {"r²SCAN+rVV10": 6.04, "HSE06-D3(BJ)": 7.61}, "dipole_e_Å": 0.0, "positions_Å": "Hf24 2.93 2.69 17.87; Hf25 -0.49 0.46 17.83; Hf27 2.47 -0.37 15.09; Hf32 2.19 -4.04 16.97; F144 3.65 1.93 19.43; F149 2.15 -3.84 18.83; F160 5.85 -2.02 18.85"}, {"state": "HfF₄(py)₂", "formula": "HfC₁₀H₁₀N₂F₄", "other_starts_relaxed_by_dft_lie_higher_by_eV": [0.0], "bonded_neighbours_Å": {"Hf1": "F4 1.91, F5 1.92, F3 1.96, F2 1.96, N6 2.41, N17 2.41"}, "bader_charges_e": {"Hf1": 2.8, "F2": -0.76, "F3": -0.76, "F4": -0.73, "F5": -0.73, "N6": -1.34, "N17": -1.34}, "homo_lumo_gap_eV": {"r²SCAN+rVV10": 4.81, "HSE06-D3(BJ)": 5.58}, "positions_Å": "Hf1 7.30 8.53 9.79; F2 8.08 9.11 11.49; F3 7.31 8.40 7.84; F4 7.07 6.67 10.18; F5 5.55 9.26 10.04; N6 9.63 8.04 9.39; C7 10.57 8.30 10.31; C8 11.90 7.96 10.12; C9 12.27 7.33 8.94; C10 11.30 7.06 7.99; C11 9.99 7.43 8.25; H12 10.22 8.78 11.21; H13 12.63 8.19 10.89; H14 13.31 7.05 8.77; H15 11.54 6.56 7.06; H16 9.19 7.25 7.54; N17 8.01 10.76 9.21; C18 8.14 11.15 7.93; C19 8.47 12.45 7.58; C20 8.67 13.39 8.58; C21 8.53 12.99 9.91; C22 8.20 11.67 10.18; H23 7.96 10.38 7.20; H24 8.56 12.71 6.54; H25 8.92 14.41 8.34; H26 8.67 13.69 10.72; H27 8.09 11.31 11.19"}, {"state": "HfF₄", "formula": "HfF₄", "bonded_neighbours_Å": {"Hf1": "F5 1.89, F2 1.89, F4 1.89, F3 1.89"}, "bader_charges_e": {"Hf1": 2.78, "F5": -0.69}}]}, "run_times": ["r²SCAN+rVV10 relaxation in our DFT code, with the learned potential PET-MAD choosing the steps, 15 runs (160 to 187 atoms): 95 to 472 s each on 16 vCPUs (AMD EPYC, AMD EPYC 9755, Intel Xeon).", "r²SCAN+rVV10 single point in our DFT code, with a search for lower electronic states, 15 runs (160 to 187 atoms): 277 to 1,254 s each on 16 vCPUs (AMD EPYC, AMD EPYC 9755, Intel Xeon).", "search for low forms with the learned potential PET-MAD and D3(BJ), 7 runs (160 to 187 atoms): 3,351 to 7,119 s each on 16 vCPUs (AMD EPYC).", "search for low forms with the learned potential PET-MAD and D3(BJ) (165 atoms): 3,298 s on 32 vCPUs (AMD EPYC).", "rev-vdW-DF2 single point in our DFT code, with a search for lower electronic states, 5 runs (160 to 187 atoms): 113 to 202 s each on 16 vCPUs (AMD EPYC, AMD EPYC 9755, Intel Xeon).", "RPBE single point in our DFT code, with a search for lower electronic states, 5 runs (160 to 187 atoms): 76 to 244 s each on 16 vCPUs (AMD EPYC, AMD EPYC 9755, Intel Xeon, Intel Xeon 6975P-C).", "HSE06-D3(BJ) single point in our DFT code, with a search for lower electronic states, 3 runs (165 to 187 atoms): 26 to 37 s each on one H100.", "ωB97M-V single point in our DFT code, with a search for lower electronic states, 3 runs (165 to 187 atoms): 86 to 137 s each on one H100.", "search for a molecule's low forms with the learned potential OrbMol-v2, 3 runs (5 to 27 atoms): 16 to 78 s each on 8 vCPUs (Intel Xeon).", "r²SCAN+rVV10 relaxation of a molecule in our DFT code, with the learned potential OrbMol-v2 choosing the steps, 4 runs (5 to 27 atoms): 21 to 208 s each on 16 vCPUs (AMD EPYC).", "r²SCAN+rVV10 single point of a molecule in our DFT code, with a search for lower electronic states, 2 runs (5 to 11 atoms): 57 to 74 s each on 8 vCPUs (AMD EPYC).", "rev-vdW-DF2 single point of a molecule in our DFT code, with a search for lower electronic states, 2 runs (5 to 11 atoms): 22 to 30 s each on 8 vCPUs (AMD EPYC).", "RPBE single point of a molecule in our DFT code, with a search for lower electronic states, 2 runs (5 to 11 atoms): 11 to 16 s each on 8 vCPUs (AMD EPYC).", "HSE06-D3(BJ) single point of a molecule in our DFT code, with a search for lower electronic states (11 atoms): 37 s on 8 vCPUs (AMD EPYC).", "ωB97M-V single point of a molecule in our DFT code, with a search for lower electronic states (11 atoms): 92 s on 8 vCPUs (AMD EPYC).", "HSE06-D3(BJ) single point in our DFT code, with a search for lower electronic states, 2 runs (160 atoms): 26 to 27 s each on one H200.", "ωB97M-V single point in our DFT code, with a search for lower electronic states, 2 runs (160 atoms): 71 to 72 s each on one H200.", "r²SCAN+rVV10 single point of a molecule in our DFT code, with a search for lower electronic states, 2 runs (27 atoms): 209 to 241 s each on 16 vCPUs (AMD EPYC 9755).", "rev-vdW-DF2 single point of a molecule in our DFT code, with a search for lower electronic states (27 atoms): 115 s on 16 vCPUs (Intel Xeon).", "RPBE single point of a molecule in our DFT code, with a search for lower electronic states (27 atoms): 23 s on 16 vCPUs (AMD EPYC).", "HSE06-D3(BJ) single point of a molecule in our DFT code, with a search for lower electronic states (27 atoms): 235 s on 16 vCPUs (Intel Xeon).", "ωB97M-V single point of a molecule in our DFT code, with a search for lower electronic states (27 atoms): 260 s on 16 vCPUs (AMD EPYC).", "HSE06-D3(BJ) single point of a molecule in our DFT code, with a search for lower electronic states (5 atoms): 11 s on one H200.", "ωB97M-V single point of a molecule in our DFT code, with a search for lower electronic states (5 atoms): 17 s on one H100.", "r²SCAN+rVV10 single point of the bulk crystal in our DFT code, with a search for lower electronic states (30 atoms): 32 s on 16 vCPUs (AMD EPYC).", "rev-vdW-DF2 single point of the bulk crystal in our DFT code, with a search for lower electronic states (30 atoms): 13 s on 16 vCPUs (AMD EPYC).", "RPBE single point of the bulk crystal in our DFT code, with a search for lower electronic states (30 atoms): 12 s on 16 vCPUs (AMD EPYC).", "HSE06-D3(BJ) single point of the bulk crystal in our DFT code, with a search for lower electronic states (30 atoms): 26 s on one H200.", "ωB97M-V single point of the bulk crystal in our DFT code, with a search for lower electronic states (30 atoms): 43 s on one H200."]}